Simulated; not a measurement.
{"material": "amorphous Si₃₈Ba₃₅B₂₇ oxide", "nominal_atomic_percent": {"B": 10.74, "Ba": 13.92, "O": 60.24, "Si": 15.11}, "how_its_cells_were_made": "The learned potential PET-MAD-S 1.6 cooled 6 melts of about 99 atoms (starting temperature 4100 to 4500 K) at 110 to 120 K/ps, with its pressure corrected to DFT's, to 45% of their starting temperature, and then to 300 K in a few ps. VASP, in r²SCAN+rVV10 without spin, then relaxed each glass's atoms and volume at 0 K. Springs kept the hot anions from pairing. So fast a quench leaves more disorder than a real glass has, and the composition may really crystallise or unmix.", "cell": "Number 3 of 6. One cell's values scatter about the glass's.", "atoms_in_the_cell": {"B": 10, "Ba": 14, "O": 59, "Si": 15}, "structure": {"method": "A learned potential's quench, last relaxed in r²SCAN+rVV10 by our DFT code.", "cubic_cell_side_angstrom": 11.377, "positions_angstrom": {"B": [[10.44, 0.97, 5.3], [10.66, 6.13, 4.6], [1.56, 8.68, 2.85], [6.85, 7.6, 6.43], [3.53, 6.86, 10.93], [5.85, 11.3, 7.94], [4.62, 7.33, 7.4], [9.81, 9.67, 8.1], [11.19, 6.99, 2.95], [4.38, 1.23, 6.16]], "Ba": [[6.73, 8.27, 9.98], [9.31, 4.65, 10.3], [2.13, 4.91, 1.84], [0.96, 8.1, 6.4], [5.53, 5.34, 4.88], [4.25, 9.69, 4.81], [8.12, 0.41, 10.15], [10.59, 8.83, 11.05], [7.68, 2.55, 7.23], [5.1, 1.51, 2.53], [3.69, 1.62, 9.75], [8.26, 10.06, 5.1], [3.13, 9.74, 9.23], [9.3, 3.25, 3.45]], "O": [[5.8, 5.91, 2.18], [0.53, 3.58, 8.38], [1.14, 8.19, 9.44], [3.28, 2.09, 6.24], [0.47, 2.52, 10.82], [3.12, 3.96, 8.53], [7.95, 8.26, 2.53], [6.92, 4.49, 0.24], [5.66, 8.48, 1.35], [10.31, 5.63, 5.81], [4.54, 3.24, 0.31], [3.0, 11.35, 0.3], [11.02, 0.72, 4.01], [9.58, 1.95, 0.79], [1.05, 1.1, 8.72], [0.34, 0.18, 0.76], [8.34, 5.54, 2.2], [3.91, 8.4, 7.09], [0.46, 2.41, 2.09], [8.77, 4.94, 7.91], [9.16, 1.34, 5.29], [10.7, 10.68, 8.63], [7.03, 11.34, 7.31], [3.58, 3.79, 4.05], [4.99, 0.95, 5.01], [3.76, 6.74, 0.93], [8.08, 7.0, 6.31], [9.85, 2.13, 9.1], [8.92, 9.23, 9.02], [2.44, 6.07, 10.58], [11.12, 5.48, 3.46], [1.6, 9.45, 1.65], [5.3, 4.86, 9.64], [1.31, 5.96, 8.17], [10.03, 9.31, 6.82], [1.81, 9.16, 4.05], [10.3, 7.27, 1.9], [4.2, 7.65, 10.13], [4.21, 7.44, 3.46], [10.7, 7.47, 4.28], [7.65, 10.02, 0.55], [6.04, 7.25, 7.52], [1.16, 7.34, 2.61], [6.39, 8.39, 5.47], [2.09, 0.5, 2.75], [8.46, 7.12, 0.11], [1.65, 10.4, 7.2], [6.76, 3.51, 2.75], [1.38, 2.51, 4.47], [11.2, 0.82, 6.41], [11.24, 6.16, 10.51], [8.01, 4.5, 5.4], [6.45, 10.48, 2.97], [1.97, 4.34, 6.18], [4.67, 0.6, 7.39], [4.05, 6.08, 7.52], [5.61, 10.81, 9.2], [5.42, 3.87, 7.1], [6.41, 2.47, 9.93]], "Si": [[1.74, 4.45, 7.78], [6.94, 9.43, 1.86], [4.59, 4.68, 8.18], [1.84, 11.03, 1.32], [0.93, 1.46, 3.37], [1.14, 6.61, 9.69], [0.47, 11.35, 7.64], [6.9, 4.8, 1.83], [5.76, 3.7, 10.74], [8.7, 7.07, 1.67], [2.66, 3.2, 5.22], [4.85, 7.25, 2.03], [8.75, 5.5, 6.43], [0.04, 2.29, 9.22], [11.14, 1.74, 0.72]]}}, "density": {"method": "The volume that VASP's r²SCAN+rVV10 gave after the learned potential's quench.", "known_error": "It was 4% from the measured density (root mean square) in 45 oxide glasses and dense films.", "g_per_cm3": 3.83}, "thermal_conductivity": {"method": "Calculated by the harmonic theory of Allen and Feldman, in r²SCAN+rVV10 without spin, by our plane-wave PAW DFT code. That relaxed the cell's atoms again at its volume, to 0.003 eV/Å, and found its force constants by perturbation theory, at 500 eV and Γ. They were interpolated to 4×4×4 wavevectors, with the long-ranged forces of the Born charges. A mode's diffusivity sums its couplings to the others by the heat flux, and we gave that sum's delta function a Gaussian's standard deviation of 1.3 meV, which is four spacings of the lower half of the modes. The modes have Bose–Einstein statistics, and the structure is frozen at every temperature. Anharmonicity, the long free paths of sound waves, any electrons' heat and a film's interfaces are left out.", "known_error": "It usually reads low, and it failed its check on films. For about 55 bulk oxide glasses at room temperature, it gave a median 0.8 of the measured value, and 0.65 to 1.1 for eight in ten. About a quarter of those were measured as diffusivities, which we multiplied by our own heat capacities. For 19 oxide and nitride films the median was 0.8 too, but that range was 0.5 to 1.6, and it predicted the changes between one laboratory's films no better than assuming none. In–Zn and In–Ga–Zn oxides read 0.45 to 0.75, and no oxide of Hf or Zr could be checked. Other temperatures are nearly unchecked, and the cold values can be much lower still, as Si₃N₄'s was at 100 K.", "cautions": ["Some of these results are doubtful; see the notes after them."], "at_300_k_w_per_m_k": 0.462, "along_x_y_and_z_at_300_k_w_per_m_k": [0.424, 0.413, 0.549], "by_temperature_w_per_m_k": {"100 K": 0.297, "150 K": 0.362, "200 K": 0.405, "250 K": 0.437, "300 K": 0.462, "400 K": 0.498, "500 K": 0.522, "600 K": 0.538}, "notes_on_the_results": {"cautions": ["In this cell, some interpolated modes away from Γ are imaginary, and are left out."]}}, "dielectric_response": {"method": "Perturbation theory in r²SCAN+rVV10 by our DFT code, on a shifted 2×2×2 mesh, with the ions' part from the harmonic modes at Γ. One soft mode can dominate that part in a cell.", "known_error": "These weren't themselves checked against measurements. In 356 oxide cells both constants were a median 2% above those of a method in VASP, whose static constant erred by about 25% against measured oxides. That one was 1.6 to 1.8 times too high for five of nine films with much La or Zr, and only 0.4 to 0.6 of the four highest measured constants, those of Nb₂O₅, SrTa₂O₆, LaLuO₃ and a bismuth borate.", "electronic_dielectric_constant": 2.7, "static_dielectric_constant": 10.7, "mean_born_charges_e": {"B": 2.12, "Ba": 2.63, "O": -1.78, "Si": 3.13}}, "run_times": ["r²SCAN+rVV10 relaxation, perturbation theory with a field and Allen–Feldman sums in our DFT code (98 atoms): 509 s on 16 vCPUs (AMD EPYC)."]}